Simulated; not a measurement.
{"formula": "Er2ReB6", "space_group": "Pbam", "property": "Bader charges", "method": {"name": "r²SCAN, with Bader's analysis of the density", "program": "our DFT code", "known_error": "In our tests on ten compounds of lanthanides with 4f in the core, our DFT code's charge on the lanthanide was 0.03 to 0.08 e higher than VASP's, and no other element's differed by more."}, "notes": ["Sites are numbered by element in the order of the structure's list, and are given only where an element's atoms differ by 0.05 e or more.", "A Bader charge is not an oxidation state: in a salt it's usually smaller, and in an alloy it also counts how the atoms share the space.", "Our own script averages the atoms' charges, and gives any maximum of the density on a bond between two like atoms of a non-metal or metalloid to those atoms.", "Electrons between the atoms, as in an electride, count as an atom's unless the density has a maximum there.", "The values leave out spin–orbit coupling.", "The remaining notes are on the crystal's structure and ground state.", "Er is calculated as trivalent, with its 4f electrons held in the core, so their moment and levels are left out. Its PAW file is pslibrary's, regenerated with an added f projector that was set by agreement with VASP.", "The ground state's values with spin–orbit coupling are our DFT code's without it, plus the changes that VASP finds in r²SCAN, since our DFT code can't add it with our PAW files that hold 4f electrons in the core."], "values": {"mean_charges_e": {"Er": 1.64, "Re": 0.24, "B": -0.59}, "charges_of_unlike_sites_e": {"Er1": 1.55, "Er2": 1.73, "B1": -0.58, "B2": -0.52, "B3": -0.73, "B4": -0.54, "B5": -0.58, "B6": -0.58}, "mean_basin_volumes_Å3": {"Er": 12.8, "Re": 15.2, "B": 9.0}}, "structure": {"cell": {"a": 9.108, "b": 11.468, "c": 3.646}, "sites": [["Er", "4g", 0.0573, 0.1302, 0], ["Er", "4g", 0.1766, 0.414, 0], ["Re", "4g", 0.1384, 0.6793, 0], ["B", "4h", 0.0183, 0.2882, 0.5], ["B", "4h", 0.0531, 0.5669, 0.5], ["B", "4h", 0.0999, 0.9721, 0.5], ["B", "4h", 0.1306, 0.8148, 0.5], ["B", "4h", 0.208, 0.2351, 0.5], ["B", "4h", 0.2493, 0.5812, 0.5]], "relaxed_in": "r²SCAN", "starting_structure": "a calculated one from the Materials Project"}, "ground_state": {"method": "r²SCAN", "program": "our DFT code", "energy_above_hull_meV_per_atom": 0, "magnetic_order_without_4f_moments": "none"}, "run_times": {"this_property": ["Our DFT code, r²SCAN single point with Bader charges (36 atoms, 240 k-points): 43 s on 16 vCPUs (AMD EPYC)."]}}